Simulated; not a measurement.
{"formula": "Eu2BN2I", "space_group": "P2_1/m", "property": "magnetic ordering temperature, exchange couplings and magnons", "method": {"name": "r²SCAN+U (U = 5.4 eV on Eu) linear response, with a classical Monte Carlo", "program": "The DFT code and UppASD 6.0.2", "known_error": "It gave 0.5 to 2.9 times the measured one, and came within a quarter for none."}, "notes": ["These values belong to the calculated collinear order, which may well not be the real one, and another order would have others.", "The spins are turned slightly, with all the electrons free to relax, and the energy is mapped on E = −Σ J e·e over pairs of unit vectors, so a positive J favours parallel spins.", "The model leaves out anisotropy, which can hold a collinear order against a small gain.", "The Curie–Weiss temperature is much rougher than an ordering temperature, and can have the wrong sign where couplings compete.", "A coupling's neighbours are the number of such pairs that an atom of its first site has, on average.", "With the same couplings, quantum spins S would have mean-field and Curie–Weiss temperatures (S + 1)/S times as large as these classical ones.", "The model leaves out the spins' dipolar energy, which matters where they order at a few kelvin.", "With a U the couplings and magnons may still be too strong. Classical spins order too low, which can hide that in the temperature.", "An element's sites are numbered as they come in the structure.", "The values leave out spin–orbit coupling.", "The remaining notes are on the crystal's structure and ground state.", "r²SCAN can make the volume of a compound of divalent Eu 5% too small.", "r²SCAN puts europium's filled 4f states too high, so the real gap may be much wider than r²SCAN's.", "The ground state's two gaps alone don't show whether spin–orbit coupling has inverted the bands.", "With spin–orbit coupling a gap in r²SCAN is usually too narrow, unless the bands are inverted, so it needn't be nearer the real one than the gap without.", "r²SCAN can choose the wrong magnetic order, or give one to a crystal that really has none."], "caution": "Some of these results are doubtful; see the notes after them.", "values": {"curie_temperature_K": null, "mean_field_temperature_K": null, "curie_weiss_temperature_K": 17, "model_keeps_the_order": false, "magnon_bandwidth_meV": null, "mean_spins_with_what_they_induce_μB": {"Eu1": 7.0, "Eu2": 7.0, "Eu3": 7.0, "Eu4": 7.0}, "chief_couplings": [{"pair": "Eu1–Eu1", "distance_Å": 3.67, "neighbours": 2, "J_meV": 2.03}, {"pair": "Eu1–Eu1", "distance_Å": 4.12, "neighbours": 2, "J_meV": 0.71}, {"pair": "Eu2–Eu3", "distance_Å": 4.06, "neighbours": 2, "J_meV": 0.29}, {"pair": "Eu2–Eu4", "distance_Å": 4.1, "neighbours": 2, "J_meV": 0.83}, {"pair": "Eu2–Eu4", "distance_Å": 4.71, "neighbours": 1, "J_meV": -0.38}, {"pair": "Eu2–Eu2", "distance_Å": 4.12, "neighbours": 2, "J_meV": 0.5}, {"pair": "Eu3–Eu3", "distance_Å": 4.12, "neighbours": 2, "J_meV": 0.68}, {"pair": "Eu4–Eu4", "distance_Å": 4.12, "neighbours": 2, "J_meV": 0.61}, {"pair": "Eu3–Eu4", "distance_Å": 4.12, "neighbours": 2, "J_meV": 0.69}, {"pair": "Eu1–Eu4", "distance_Å": 4.95, "neighbours": 2, "J_meV": 0.08}, {"pair": "Eu1–Eu3", "distance_Å": 6.43, "neighbours": 2, "J_meV": 0.19}]}, "structure": {"cell": {"a": 10.22, "b": 4.117, "c": 13.045, "beta": 91.71}, "sites": [["Eu", "2e", 0.0782, 0.25, 0.4029], ["Eu", "2e", 0.1953, 0.25, 0.8858], ["Eu", "2e", 0.6015, 0.25, 0.3258], ["Eu", "2e", 0.6551, 0.25, 0.8659], ["B", "2e", 0.1619, 0.25, 0.648], ["B", "2e", 0.5801, 0.25, 0.102], ["N", "2e", 0.0524, 0.25, 0.5892], ["N", "2e", 0.2712, 0.25, 0.7081], ["N", "2e", 0.4743, 0.25, 0.1604], ["N", "2e", 0.6927, 0.25, 0.0516], ["I", "2e", 0.076, 0.25, 0.1417], ["I", "2e", 0.6527, 0.25, 0.5951]], "relaxed_in": "r²SCAN", "starting_structure": "a calculated one from the Materials Project"}, "ground_state": {"method": "r²SCAN", "program": "dft", "energy_above_hull_meV_per_atom": 0, "magnetic_order": "ferromagnetic"}, "notes_on_the_results": {"notes": ["Europium's couplings are weak, so they can be sensitive to the PAW data, to the U, and to the orbitals on which that acts, which here are orthogonalised pseudo-atomic ones.", "In this calculation it is an insulator.", "All of one atom's couplings add up to: Eu1 +5.59, Eu2 +3.40, Eu3 +3.64, Eu4 +4.74 meV. The model fades them out between 7 and 14 Å, and each sum is of the faded ones, though the chief couplings are given whole.", "Cooled in UppASD, the model ends in another collinear order, 0.12 meV per spin below this order. That gain is 5.4% of the cooled state's energy. In that state the Eu1–Eu3 pairs at 4.94 Å that are parallel in this order have a mean cosine of −1.00, and the Eu1–Eu3 pairs at 6.43 Å that are parallel in this order have a mean cosine of −1.00.", "In a classical Monte Carlo (UppASD) the cooled state orders at 10.0 K, against 22 K in mean field. Since that state isn't the collinear order that was calculated, neither of its temperatures is given as a value. Couplings from small turns may not hold so far from the calculated order, so they suggest only that turning some spins would lower it.", "The response is on a k-mesh of 36 points, with a smearing of 0.05 eV."]}, "run_times": {"this_property": ["r²SCAN+U single point (24 atoms, 30 k-points, spin-polarised, light settings): 19 s on 16 vCPUs (AMD EPYC).", "r²SCAN+U single point with exchange couplings (24 atoms, 36 k-points, spin-polarised): 12 min on 16 vCPUs (Intel Xeon).", "UppASD, classical Heisenberg Monte Carlo temperature scan with the model's ground state (8 spins and 684 couplings per cell, supercells of some thousands of spins): 3.7 min on 2 vCPUs (AMD EPYC).", "Together these used 3.5 vCPU-hours."]}}